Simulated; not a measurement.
{"formula": "Sb2Te2Se", "space_group": "R-3m", "property": "point defect", "of": {"defect": "Te vacancy"}, "method": {"name": "HSE06 supercell at one k-point, with the atoms held where r²SCAN+rVV10 left them after a search in PBEsol, and corrected for its size", "program": "VASP 6.6.1, with our DFT code for the band gap and the permittivities, and pydefect 0.10.1 for the correction", "known_error": "Seven anion vacancies' levels were 0.5 eV from measured ones on average."}, "notes": ["Charges from +2 to 0 were calculated, in a supercell of 50 atoms whose images lie 11.1 Å apart. There, at one mean-value k-point, away from Γ, VASP relaxed seven defect structures with PBEsol, and then, with r²SCAN+rVV10, the best at each charge that the defect held. A relaxation stops, often at its first step in the second functional, once it is predicted to gain under 4 meV more in the first or 8 meV in the second, and that gain is counted. One that runs out of steps may have up to 50 meV left. The size correction (after Kumagai and Oba) uses a static permittivity of 20 to 151 by axis, from our DFT code's perturbation theory with r²SCAN. That functional gives this crystal a direct gap of only 0.21 eV, so the permittivity is a rough one, from a coarse k-mesh that avoids the points of high symmetry.", "The remaining notes are on the crystal's structure and ground state.", "The ground state's two gaps alone don't show whether spin–orbit coupling has inverted the bands.", "Without spin–orbit coupling, a narrow gap in r²SCAN+rVV10 of a compound of Sb, Te, Hg or Tl can be too wide as well as too narrow.", "With spin–orbit coupling a gap in r²SCAN+rVV10 is usually too narrow, unless the bands are inverted, so it needn't be nearer the real one than the gap without."], "caution": "Some of these results are doubtful; see the notes after them.", "values": {"host_band_gap_eV": 0.35, "stable_charges": null, "transition_levels": [{"charges": "+2/+1", "above_valence_band_eV": null, "below_conduction_band_eV": null}, {"charges": "+1/0", "above_valence_band_eV": null, "below_conduction_band_eV": null}]}, "structure": {"cell": {"a": 4.199, "c": 30.499}, "sites": [["Sb", "6c", 0, 0, 0.3919], ["Te", "6c", 0, 0, 0.218], ["Se", "3a", 0, 0, 0]], "relaxed_in": "r²SCAN+rVV10", "starting_structure": "a measured one from the Crystallography Open Database"}, "ground_state": {"method": "r²SCAN+rVV10", "program": "our DFT code", "energy_above_hull_meV_per_atom": 0, "magnetic_order": "none"}, "notes_on_the_results": {"notes": ["VASP then ran HSE06 on two of the defect's structures and on the perfect cell, with the atoms held. Those are the states that were stable in r²SCAN or might become so, and the hybrid hasn't tested any other charge. The valence-band top is the perfect cell's highest level, moved by r²SCAN's step from its k-point to the true top, and the gap of 0.3 eV is HSE06's by our DFT code. These values leave out spin–orbit coupling, which narrows the ground state's gap by 0.11 eV.", "As the Fermi level rises through the gap, the defect's charge seems to go from +2 to +1, then 0. (+2/+1) isn't settled: at a charge of +1, not every starting structure settled in the search for a distortion that traps its electron. (+1/0) isn't settled: at a charge of +1, not every starting structure settled in the search for a distortion that traps its electron. It isn't known whether the defect can turn negative.", "Counting from the valence-band top, the study from r²SCAN+rVV10's energies, in the same gap, has (+2/0) unsettled at 0.17 eV.", "At a charge of +2, its 3 nearest Sb (at first 2.98 Å away) move about 0.2 Å outwards.", "The remaining notes are on the crystal's structure and ground state.", "Learned potentials relaxed some other structures of this formula and put them higher, and DFT didn't calculate them, so one may still be lower."]}, "run_times": {"this_property": ["Our DFT code, r²SCAN single point, 2 runs (5 atoms): 6 s (100 k-points) and 8 s (338 k-points) on 4 vCPUs (AMD EPYC).", "Our DFT code, r²SCAN single point with band energies, 4 runs (5 atoms): from 3 s (121 k-points, bands at 4 k-points) to 10 s (169 k-points, bands at 88 k-points) on 4 vCPUs (AMD EPYC), summing to 22 s.", "Our DFT code, HSE06 single point with band energies, 4 runs (5 atoms, 100 k-points): from 37 s (bands at 3 k-points) to 56 s (bands at 4 k-points) on 16 vCPUs (AMD EPYC), summing to 3.1 min.", "Our DFT code, r²SCAN DFPT permittivity and Born charges with their ground state (5 atoms, 64 k-points): 3.5 min on 4 vCPUs (AMD EPYC).", "Our DFT code, r²SCAN DFPT Γ-point phonons with their ground state (5 atoms, 64 k-points): 4.2 min on 4 vCPUs (AMD EPYC).", "pydefect, finite-size charge corrections, 6 runs: 2 to 3 s each on 4 vCPUs, summing to 16 s.", "Its runs, timed or not, include those on the perfect crystal, and the semilocal search for the defect's structures."]}}